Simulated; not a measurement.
{"formula": "Na2S2", "space_group": "P-62m", "property": "Seebeck coefficient against doping and temperature", "of": {"carriers": "electrons"}, "method": {"name": "Boltzmann equation at a constant relaxation time, on HSE06's bands with spin–orbit coupling, as our own script fitted them to its levels and r²SCAN's", "program": "The DFT code and BoltzTraP2 26.3.1", "known_error": "In our only tests with gaps over 1 eV in r²SCAN, on three oxides and TiCoSb, whose gaps reach 2.2 eV, it fell short of all 14 measured coefficients, typically by a third."}, "notes": ["BoltzTraP2 interpolated the bands from 186 k-points that symmetry leaves distinct, and misses further points near the edges by about 2 meV.", "Each mass is that of one parabolic band with as many electrons and the same conductivity or Seebeck coefficient.", "While one sign of carrier conducts, the coefficient depends on how the relaxation time changes with energy, and not on its length. The second set of values has scattering in proportion to the density of states, which in doped crystals missed measurements by more, nearly always falling short, and sometimes had the wrong sign.", "Doping only moves the Fermi level in the static crystal's bands, which is crude at 10²¹ per cm³. Phonon drag and polarons are left out, and whether the crystal can be so doped or so heated isn't calculated.", "The remaining notes are on the crystal's structure and ground state.", "The gap in r²SCAN is typically 20 to 30% too narrow, by our tests."], "caution": "Some of these results are doubtful; see the notes after them.", "values": {"net_doping_per_cm3": [1e+18, 1e+19, 1e+20, 1e+21], "seebeck_coefficient_microvolt_per_K": {"300 K": [-485, -292, -132, -69], "600 K": [-616, -419, -238, -114], "900 K": [-696, -498, -307, -144]}, "seebeck_coefficient_with_scattering_by_density_of_states_microvolt_per_K": {"300 K": [-416, -225, -71, -18], "600 K": [-519, -323, -144, -67], "900 K": [-596, -399, -214, -112]}, "seebeck_coefficient_by_axis_microvolt_per_K": {"a": {"300 K": [-461, -266, -98, -4], "600 K": [-546, -349, -160, -20], "900 K": [-598, -400, -206, -41]}, "c": {"300 K": [-488, -294, -135, -70], "600 K": [-621, -425, -244, -116], "900 K": [-701, -503, -312, -146]}}, "conductivity_over_relaxation_time_1e18_per_ohm_m_s": {"300 K": [0.074, 0.73, 7.1, 64], "600 K": [0.07, 0.7, 6.9, 64], "900 K": [0.067, 0.67, 6.6, 63]}, "conductivity_over_relaxation_time_by_axis_1e18_per_ohm_m_s": {"a": {"300 K": [0.012, 0.11, 0.92, 2.1], "600 K": [0.0078, 0.076, 0.64, 2.1], "900 K": [0.005, 0.049, 0.44, 1.8]}, "c": {"300 K": [0.2, 2.0, 20, 190], "600 K": [0.19, 1.9, 19, 190], "900 K": [0.19, 1.9, 19, 190]}}, "undoped_seebeck_coefficient_microvolt_per_K": {"900 K": -692}, "undoped_seebeck_coefficient_with_scattering_by_density_of_states_microvolt_per_K": {"900 K": -894}, "undoped_seebeck_coefficient_by_axis_microvolt_per_K": {"a": {"900 K": 463}, "c": {"900 K": -846}}, "undoped_conductivity_over_relaxation_time_1e18_per_ohm_m_s": {"900 K": 0.0001}, "undoped_conductivity_over_relaxation_time_by_axis_1e18_per_ohm_m_s": {"a": {"900 K": 1.8e-05}, "c": {"900 K": 0.00027}}, "undoped_carriers_of_each_sign_per_cm3": {"900 K": 1200000000000000.0}, "fermi_level_above_the_conduction_band_bottom_eV": {"300 K": [-0.08, -0.01, 0.08, 0.26], "600 K": [-0.22, -0.1, 0.04, 0.24], "900 K": [-0.4, -0.22, -0.03, 0.22]}, "conductivity_mass_in_electron_masses": {"300 K": [0.38, 0.38, 0.39, 0.44], "600 K": [0.4, 0.4, 0.41, 0.44], "900 K": [0.42, 0.42, 0.42, 0.45]}, "seebeck_mass_in_electron_masses": {"300 K": [0.94, 0.95, 1.1, 2.4], "600 K": [1.3, 1.3, 1.4, 2.1], "900 K": [1.6, 1.6, 1.7, 1.9]}, "highest_power_factor_over_relaxation_time_1e10_W_per_m_K2_s": {"300 K": 30, "600 K": 83, "900 K": 130}, "doping_at_that_power_factor_per_cm3": {"300 K": 1e+21, "600 K": 1e+21, "900 K": 1e+21}, "seebeck_coefficient_at_that_power_factor_microvolt_per_K": {"300 K": -69, "600 K": -114, "900 K": -144}, "with_a_coefficient_of_at_least_100_microvolt_per_K": {"highest_power_factor_over_relaxation_time_1e10_W_per_m_K2_s": {"300 K": 15}, "doping_at_that_power_factor_per_cm3": {"300 K": 2e+20}, "seebeck_coefficient_at_that_power_factor_microvolt_per_K": {"300 K": -100}}, "gap_of_these_bands_eV": 1.89}, "structure": {"cell": {"a": 7.587, "c": 5.364}, "sites": [["Na", "3f", 0.3102, 0, 0], ["Na", "3g", 0.644, 0, 0.5], ["S", "2e", 0, 0, 0.3016], ["S", "4h", "1/3", "2/3", 0.1999]], "relaxed_in": "r²SCAN", "starting_structure": "a calculated one from the Materials Project"}, "ground_state": {"method": "r²SCAN", "program": "dft", "energy_above_hull_meV_per_atom": 0, "magnetic_order": "none"}, "notes_on_the_results": {"notes": ["The bands are r²SCAN's, corrected by a fit to HSE06's own levels at 36 k-points. Near the edges the fit misses a point that is left out of it by about 1 meV, on average.", "The bands have a gap of 1.89 eV, against a gap of 1.16 eV in r²SCAN with spin–orbit coupling.", "Within 0.3 eV of their bottom, the conduction bands have minima at A (one valley), at A (one valley, 0.23 eV higher) and at H (2 valleys, in one spin–orbit branch, 0.26 eV higher). Valleys with a barrier of under 15 meV between them count as one. Where the coupling parts the spins, a valley that is named for a point may lie beside it.", "The undoped values hang on the gap, and the coefficient above all on the assumption that electrons and holes have the same relaxation time. At 900 K they hold only for a perfect crystal, since a real one's defects can outnumber so few carriers. At 900 K the coefficient can be tens of μV/K off, since the sums count no state over 18 kT from the Fermi level. At 300 and 600 K the gap is too wide for the sums to give them.", "The values without an axis are for grains of all orientations side by side. It can conduct under 5% as well in the plane of a and b as it does at best, so the coefficient there is of little use.", "The highest power factor is sought among the dopings of 10¹⁷ to 10²¹ per cm³ that give the coefficient the carriers' own sign, and leave the Fermi level within 0.5 eV of the gap. At 300, 600 and 900 K it is still rising at one of those limits. At 300 K its coefficient is under 100 μV/K in size, so the carriers' own conduction of heat would leave a poor thermoelectric."]}, "run_times": {"this_property": ["r²SCAN+SOC single point with band energies, 4 runs (12 atoms, 45 k-points): from 5 s (bands at 6 k-points) to 34 s (bands at 103 k-points) on 16 vCPUs (AMD EPYC), summing to 69 s.", "Gaussian-process model of a hybrid's correction to the bands, 3 runs: 1 s each on 4 vCPUs, summing to 3 s.", "HSE06+SOC single point with band energies, 2 runs (12 atoms, 3×3×3 k-mesh, light settings): 2.2 min (bands at 12 k-points) and 3.1 min (bands at 18 k-points) on 16 vCPUs (AMD EPYC).", "BoltzTraP2, band interpolation and Boltzmann transport (12 atoms, 18 bands, 186 irreducible k-points): 5 s on 4 vCPUs (Intel Xeon).", "BoltzTraP2, band interpolation and search for valleys (12 atoms, 18 bands, 186 irreducible k-points): 4 s on 4 vCPUs (AMD EPYC).", "Together these used 1.7 vCPU-hours."]}}